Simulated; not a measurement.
{"formula": "Cu6GaO8", "space_group": "Fm-3m", "property": "phonon-limited electrical resistivity", "method": {"name": "An attempt at harmonic phonons and their coupling to the electrons by linear response in r²SCAN, without spin–orbit coupling, and then at the Boltzmann equation, whose result our own script scales to the converged plasma energy", "program": "dft", "known_error": "In our tests it gave 0.35 to 1.6 times the measured resistivities of 37 compounds, and typically 0.85 times."}, "notes": ["The remaining notes are on the crystal's structure and ground state.", "Without a U, r²SCAN can turn an insulating oxide or halide with moments into a metal.", "r²SCAN can give a metal moments that are too large, or that the real one lacks, and can choose the wrong order."], "caution": "Some of these results are doubtful; see the notes after them.", "structure": {"cell": {"a": 9.011}, "sites": [["Cu", "24d", 0, 0.25, 0.25], ["Ga", "4a", 0, 0, 0], ["O", "32f", 0.1386, 0.1386, 0.1386]], "relaxed_in": "r²SCAN", "starting_structure": "a calculated one, made by putting other elements into a structure from the Materials Project or the Crystallography Open Database and relaxing it with the learned potential PET-OMat"}, "values": {"resistivity_300K_microohm_cm": null}, "ground_state": {"method": "r²SCAN", "program": "dft", "energy_above_hull_meV_per_atom": 68, "magnetic_order": "ferrimagnetic", "kind_of_order_is_decided_in_this_method": false}, "notes_on_the_results": {"notes": ["No value is given. The ground state has moments, which a run in PBEsol didn't keep, and this calculation is of the crystal without them.", "The run for the linear response has 14.0 times as many states at the Fermi level as the ground state's, so its coupling could be that of another state. Relaxed again, its volume is 0.5% smaller. The run's numbers follow all the same. They may be far off.", "The DFT code relaxed the crystal again in r²SCAN, where its volume is 0.5% smaller. Linear response gave its harmonic phonons and their coupling to the electrons, on a mesh that stands for a supercell 13 Å wide. The electrons' smearing of 0.4 eV, with which the phonons were calculated, can hide a weak charge-density wave. For the sums over the Fermi surface, the phonons and their coupling were interpolated onto a much denser mesh.", "By the Boltzmann equation, phonons give a perfect crystal 114 μΩ cm at 300 K.", "Carriers, in r²SCAN: a plasma energy of 2.25 eV, 0.62 states per eV per atom at the Fermi level, and a root mean square speed of 0.19 × 10⁶ m/s. The density of states is averaged over much less than 0.1 eV, and a mean over that range differs from it.", "Scattering: λ = 0.58, and λ_tr = 0.63 with each collision counted by how much it turns the current. Half of λ_tr comes from phonons under 21.5 meV. The lifetime, by Drude's formula, is 8.47 fs.", "In μΩ cm, the resistivity is 1207 λ_tr over the square of the plasma energy in eV, times 0.86 for how fully 300 K excites the phonons, and times 0.88 for the rest: the current favours the states that scatter least, and the bands change within kT of the Fermi level. With only the temperature and the phonons' excitation changed, as in Ziman's formula, it rises by 0.418% per K at 300 K, and falls to 15.5 μΩ cm at 77 K, where that formula errs high. Half of the resistivity at 77 K comes from phonons under 6.6 meV.", "The mean free path, weighted by the current, is 2.03 nm. That is so short that a real crystal's resistivity would begin to saturate, below this value. A square wire 8 nm wide along an edge of the cubic cell would have 138 μΩ cm, if its walls scatter every electron diffusely. Wires in other directions may differ: in our two tests on cubic metals, they gave up to 7% more in NiAl, and about twice as much in ReO₃.", "By Drude's formula, the resistivity is scaled from the plasma energy on the Fermi surface's mesh to the converged one. The mean free path isn't scaled, and its change with the mesh isn't given. With an eighth of the points on the mesh for the Fermi surface, the resistivity comes out 2% lower, and the wire's differs by 2%. The full mesh's density of states is within 3% of the converged one. The phonons' own mesh wasn't refined.", "The Fermi level lies on a narrow peak, where the density of states is 40% above its mean over about 0.2 eV either way. The smeared phonons don't feel that peak, and scattering would wash it out, so λ may be too high.", "The remaining notes are on the crystal's structure and ground state.", "The magnetic order is undecided, since most of the net moment is that of Cu spins, alone or in chains or layers, on which the other spins' couplings largely cancel, and no order was obtained that differs only in that these alternate.", "In its magnetic order, a distortion strains the crystal by up to 2.1% and shifts atoms by up to 0.08 Å, which is averaged out in the structure that is given."]}, "run_times": {"this_property": ["r²SCAN single point, 2 runs (15 atoms): 6 s (4×4×4 k-mesh) and 12 s (8×8×8 k-mesh) on 4 vCPUs (AMD EPYC).", "r²SCAN relaxation (15 atoms, 6×6×6 k-mesh, 5 steps): 12 s on 4 vCPUs (AMD EPYC).", "r²SCAN DFPT electron–phonon coupling with its ground state, Boltzmann resistivity and Eliashberg equations (15 atoms, 6×6×6 k-mesh, 2×2×2 q-mesh, 14×14×14 fine k- and q-mesh): 8.2 min on 60 vCPUs (Intel Xeon).", "Together these used 8.2 vCPU-hours."]}}